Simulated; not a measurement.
{"material": "amorphous Tm₀.₉Nb₀.₁O₁.₆ on Ge", "family": "amorphous insulators on silicon, germanium and other cubic channels", "design": {"channel": "Ge", "host": "Tm", "guest": "Nb", "share": 0.1, "nitrogen": 0}, "what": "one periodic stack of amorphous Tm₀.₉Nb₀.₁O₁.₆ and Ge(001), with two interfaces", "formula": "Nb5Tm41Ge88O90", "method": "A stack is periodic, with two abrupt interfaces on Ge(001), and has no native oxide, interlayer, hydrogen or fixed charge. The insulator has just enough extra anions to take the electrons of the faces' cut bonds. The insulator was melted and quenched between the faces by the learned potential PET-MAD, with every mass set to 25 u, under restraints that keep the channel whole, its back bonds free of anions, the anions apart and the film unpolarised. Then r²SCAN relaxed it for up to about eight steps at one k-point, with the channel's inner planes held, and lined up the two sides by the potentials at their atoms. The insulator's edges are medians over 6 cells of the glass alone, which PET-MAD quenched and r²SCAN relaxed. They are from PBE0 with 1/ε∞ of exact exchange, in one snapshot of PET-MAD's zero-point and 300 K vibrations. The channel's edges are HSE06's at r²SCAN's lattice, with the valence edge raised as spin–orbit coupling raises r²SCAN's. The code is our DFT code, but for the channel's lattice and spin–orbit shift and the glass's ε∞, which are VASP's.", "check_against_measurements": {"summary": "This method failed its check, against internal photoemission from one group on 12 channels and photoemission from seven groups on silicon. Between channels, a change in the insulator's conduction edge over the channel's valence edge was 0.68 eV off (root mean square), where 0.5 was allowed and predicting no change gives 0.70. A change of insulator was 0.69 eV off for electrons, against 0.64, and 0.87 for holes, against 0.92. Without silica, both were about twice as far off as predicting no change. Against internal photoemission, the conduction edges of insulators other than silica lay 0.5 eV too low on silicon, on average, and 0.5 eV too high on germanium. Barriers for holes were 0.7 eV too high on average, and Al₂O₃'s and HfO₂'s on silicon 0.9 to 2.3 eV too high. Nine of the alloy channels weren't compared, SiGe among them. The channel's gap, which the barrier for electrons subtracts, is unchecked, as are the density, the permittivity and the bonds.", "properties": {}}, "known_limit": "Where our DFT code holds a lanthanide's 4f shell in the core, it uses pslibrary's PAW files with an added f projector. That projector was set by agreement with VASP, so a repeat in VASP isn't wholly independent.", "caveats": ["The potential feels no long-range field, and it sets where the ions near the interface end up, and so the interface's dipole. Melting eight pairs again in r²SCAN moved their mean barriers by up to 0.7 eV, and the standard errors leave that out.", "A stack has a gap if r²SCAN gives it over 0.3 eV at its one k-point. The others are averaged in, and the mean is unsound if they are the majority.", "The learned potential treated Tm as Lu. DFT has Tm with its 4f shell in the core, so the edges leave out any 4f levels.", "By our own rule, a cell is partly crystallised if its cations' strongest Bragg peak is over half a perfect crystal's. Glassy ones have 0.15 to 0.4 of it, and some lie between.", "The hybrid's gaps of these glasses can miss those of real films by about 2 eV either way. Silica's is 9.9 eV against a measured 8.9 (Afanas'ev and Stesmans, 2000)."], "this_stack": {"electron_barrier_ev": 2.554, "hole_barrier_ev": 2.458, "r2scan_gap_at_one_k_point_ev": 0.687}, "mean_of_all_stacks": {"electron_barrier_ev": 2.517, "hole_barrier_ev": 2.496, "percent_with_a_gap": 90.0}, "partly_crystallised": false, "strongest_bragg_peak_of_the_cations": 0.278, "mean_atom_of_the_channel_faces": {"bonds_to_insulator_anions": 2.0, "bonds_to_insulator_cations": 0.0, "bonds_along_the_face": 0.0, "share_with_under_four_bonds": 0.0}, "largest_force_left_ev_angstrom": 0.106, "quench_ps": 14.1, "structure_from_learned_potential": {"lattice_angstrom": [[11.361, 0.0, 0.0], [0.0, 11.361, 0.0], [0.0, 0.0, 31.082]], "sites_fractional": [["Ge", 0.9699, 0.9878, 0.4551], ["Ge", 0.2666, 0.2642, 0.4673], ["Ge", 0.0612, 0.5525, 0.4716], ["Ge", 0.2604, 0.7569, 0.4388], ["Ge", 0.4856, 0.9535, 0.4661], ["Ge", 0.7514, 0.2863, 0.4564], ["Ge", 0.4875, 0.4735, 0.4514], ["Ge", 0.7765, 0.7584, 0.4565], ["Ge", 0.1301, 0.3835, 0.42], ["Ge", 0.3774, 0.1154, 0.4209], ["Ge", 0.1152, 0.8863, 0.407], ["Ge", 0.3852, 0.6166, 0.4049], ["Ge", 0.6268, 0.3769, 0.4041], ["Ge", 0.8696, 0.1408, 0.4135], ["Ge", 0.6295, 0.8693, 0.4131], ["Ge", 0.8984, 0.6206, 0.4162], ["Ge", 0.0052, 0.2565, 0.3692], ["Ge", 0.2534, 0.0072, 0.3671], ["Ge", 0.0, 0.7492, 0.3648], ["Ge", 0.2473, 0.4949, 0.3657], ["Ge", 0.4954, 0.2417, 0.3674], ["Ge", 0.7496, 0.0059, 0.3678], ["Ge", 0.5069, 0.7517, 0.3645], ["Ge", 0.7587, 0.5082, 0.3665], ["Ge", 0.125, 0.125, 0.3198], ["Ge", 0.375, 0.375, 0.3198], ["Ge", 0.125, 0.625, 0.3198], ["Ge", 0.375, 0.875, 0.3198], ["Ge", 0.625, 0.125, 0.3198], ["Ge", 0.875, 0.375, 0.3198], ["Ge", 0.625, 0.625, 0.3198], ["Ge", 0.875, 0.875, 0.3198], ["Ge", 0.0, 0.0, 0.2741], ["Ge", 0.25, 0.25, 0.2741], ["Ge", 0.0, 0.5, 0.2741], ["Ge", 0.25, 0.75, 0.2741], ["Ge", 0.5, 0.0, 0.2741], ["Ge", 0.75, 0.25, 0.2741], ["Ge", 0.5, 0.5, 0.2741], ["Ge", 0.75, 0.75, 0.2741], ["Ge", 0.125, 0.375, 0.2284], ["Ge", 0.375, 0.125, 0.2284], ["Ge", 0.125, 0.875, 0.2284], ["Ge", 0.375, 0.625, 0.2284], ["Ge", 0.625, 0.375, 0.2284], ["Ge", 0.875, 0.125, 0.2284], ["Ge", 0.625, 0.875, 0.2284], ["Ge", 0.875, 0.625, 0.2284], ["Ge", 0.0, 0.25, 0.1828], ["Ge", 0.25, 0.0, 0.1828], ["Ge", 0.0, 0.75, 0.1828], ["Ge", 0.25, 0.5, 0.1828], ["Ge", 0.5, 0.25, 0.1828], ["Ge", 0.75, 0.0, 0.1828], ["Ge", 0.5, 0.75, 0.1828], ["Ge", 0.75, 0.5, 0.1828], ["Ge", 0.125, 0.125, 0.1371], ["Ge", 0.375, 0.375, 0.1371], ["Ge", 0.125, 0.625, 0.1371], ["Ge", 0.375, 0.875, 0.1371], ["Ge", 0.625, 0.125, 0.1371], ["Ge", 0.875, 0.375, 0.1371], ["Ge", 0.625, 0.625, 0.1371], ["Ge", 0.875, 0.875, 0.1371], ["Ge", 0.9954, 0.0014, 0.091], ["Ge", 0.2445, 0.2561, 0.0916], ["Ge", 0.9976, 0.5027, 0.0883], ["Ge", 0.2444, 0.7537, 0.0893], ["Ge", 0.495, 0.0049, 0.0891], ["Ge", 0.7447, 0.2531, 0.0904], ["Ge", 0.4939, 0.5047, 0.0926], ["Ge", 0.7497, 0.7523, 0.0913], ["Ge", 0.1221, 0.3754, 0.0419], ["Ge", 0.3642, 0.1339, 0.0453], ["Ge", 0.112, 0.8737, 0.0438], ["Ge", 0.3703, 0.6255, 0.0449], ["Ge", 0.6143, 0.38, 0.048], ["Ge", 0.8679, 0.1258, 0.0451], ["Ge", 0.6257, 0.8779, 0.0452], ["Ge", 0.8707, 0.6306, 0.0434], ["Ge", 0.004, 0.2326, 0.9983], ["Ge", 0.216, 0.025, 0.0035], ["Ge", 0.9782, 0.7635, 0.9934], ["Ge", 0.2678, 0.4839, 0.9969], ["Ge", 0.4798, 0.272, 0.0009], ["Ge", 0.7661, 0.9825, 0.9976], ["Ge", 0.5197, 0.7309, 0.0027], ["Ge", 0.726, 0.515, 0.0031], ["O", 0.0385, 0.7154, 0.647], ["O", 0.0109, 0.9822, 0.6219], ["O", 0.6935, 0.6813, 0.7102], ["O", 0.4206, 0.2691, 0.8721], ["O", 0.2467, 0.4783, 0.6571], ["O", 0.2436, 0.9593, 0.5546], ["Tm", 0.0107, 0.8781, 0.6877], ["O", 0.7108, 0.3918, 0.6624], ["O", 0.4172, 0.9192, 0.8027], ["O", 0.4519, 0.4945, 0.8991], ["O", 0.6235, 0.6231, 0.979], ["Tm", 0.0304, 0.399, 0.821], ["O", 0.6326, 0.808, 0.6105], ["O", 0.962, 0.2529, 0.8596], ["O", 0.0659, 0.0601, 0.7027], ["O", 0.3835, 0.4173, 0.7197], ["O", 0.467, 0.4284, 0.7997], ["O", 0.987, 0.765, 0.8547], ["O", 0.2417, 0.2564, 0.5238], ["Tm", 0.3064, 0.1242, 0.5757], ["O", 0.0183, 0.4815, 0.6137], ["Tm", 0.5393, 0.3323, 0.7489], ["O", 0.0305, 0.705, 0.9463], ["O", 0.4709, 0.7587, 0.8647], ["O", 0.7156, 0.6957, 0.5043], ["O", 0.1489, 0.5866, 0.7382], ["O", 0.9586, 0.5096, 0.8779], ["O", 0.3381, 0.764, 0.5988], ["O", 0.7819, 0.4421, 0.9597], ["Tm", 0.2716, 0.0183, 0.7079], ["Nb", 0.111, 0.8954, 0.8581], ["O", 0.758, 0.7277, 0.7913], ["Tm", 0.2659, 0.7851, 0.5351], ["O", 0.9919, 0.9924, 0.8874], ["Tm", 0.1197, 0.6068, 0.8951], ["Nb", 0.8037, 0.8769, 0.7555], ["O", 0.4856, 0.0119, 0.8783], ["Tm", 0.5765, 0.0743, 0.722], ["O", 0.936, 0.7729, 0.7403], ["O", 0.1553, 0.8564, 0.8021], ["Tm", 0.4346, 0.3965, 0.5504], ["Tm", 0.7004, 0.8456, 0.5505], ["O", 0.994, 0.2591, 0.5858], ["O", 0.6549, 0.1859, 0.4806], ["Tm", 0.0581, 0.1849, 0.6464], ["O", 0.4566, 0.9281, 0.7031], ["Tm", 0.5177, 0.7609, 0.729], ["O", 0.5541, 0.9622, 0.5178], ["Tm", 0.3774, 0.5837, 0.6201], ["O", 0.7114, 0.2018, 0.7477], ["Tm", 0.4712, 0.8805, 0.6365], ["O", 0.7976, 0.5573, 0.5923], ["Tm", 0.1296, 0.3839, 0.5699], ["O", 0.4388, 0.3802, 0.6249], ["O", 0.724, 0.028, 0.9452], ["O", 0.8635, 0.7979, 0.5727], ["Tm", 0.0646, 0.6893, 0.7829], ["O", 0.7055, 0.4544, 0.7572], ["O", 0.1949, 0.4166, 0.8692], ["O", 0.2247, 0.2596, 0.6135], ["O", 0.7141, 0.7761, 0.8825], ["O", 0.2343, 0.0929, 0.7704], ["O", 0.9583, 0.2633, 0.9454], ["Tm", 0.812, 0.1693, 0.8122], ["O", 0.1947, 0.8599, 0.6882], ["Nb", 0.7923, 0.5873, 0.7474], ["O", 0.6976, 0.3091, 0.5736], ["Tm", 0.5713, 0.6464, 0.9066], ["Tm", 0.1053, 0.2149, 0.7465], ["O", 0.0328, 0.038, 0.5016], ["O", 0.7046, 0.2703, 0.8643], ["O", 0.1751, 0.356, 0.783], ["Tm", 0.5587, 0.4, 0.8549], ["O", 0.7784, 0.0192, 0.5667], ["O", 0.478, 0.7778, 0.9512], ["Tm", 0.7035, 0.5144, 0.5345], ["O", 0.2215, 0.7947, 0.8855], ["O", 0.1807, 0.671, 0.4794], ["O", 0.2839, 0.9692, 0.9591], ["O", 0.3867, 0.3682, 0.4754], ["Tm", 0.9741, 0.9394, 0.5554], ["O", 0.5511, 0.2166, 0.957], ["Tm", 0.07, 0.5326, 0.679], ["Tm", 0.8236, 0.9187, 0.9009], ["Tm", 0.6596, 0.6274, 0.6364], ["O", 0.0939, 0.1078, 0.98], ["O", 0.2377, 0.2112, 0.693], ["O", 0.2101, 0.0327, 0.8659], ["Tm", 0.1876, 0.8709, 0.6193], ["O", 0.2921, 0.5044, 0.5645], ["O", 0.0245, 0.3288, 0.691], ["Tm", 0.3308, 0.7589, 0.8182], ["O", 0.9347, 0.2769, 0.7748], ["Nb", 0.316, 0.37, 0.9045], ["O", 0.4031, 0.6681, 0.7676], ["O", 0.0335, 0.5252, 0.5258], ["Nb", 0.3299, 0.3346, 0.6704], ["O", 0.5486, 0.5505, 0.5875], ["O", 0.3812, 0.3822, 0.9777], ["O", 0.2285, 0.5186, 0.9436], ["Tm", 0.7956, 0.0303, 0.6366], ["O", 0.8521, 0.1984, 0.6539], ["O", 0.8885, 0.5245, 0.7058], ["Tm", 0.0823, 0.1595, 0.9041], ["O", 0.6183, 0.0717, 0.6473], ["O", 0.6369, 0.9095, 0.7623], ["O", 0.9194, 0.5605, 0.7938], ["Tm", 0.2958, 0.5001, 0.7741], ["Tm", 0.8314, 0.6449, 0.8514], ["O", 0.3199, 0.0104, 0.634], ["O", 0.4768, 0.2024, 0.5678], ["O", 0.2342, 0.2478, 0.9291], ["Tm", 0.5917, 0.2674, 0.6337], ["Tm", 0.9744, 0.6515, 0.5854], ["O", 0.8715, 0.9913, 0.787], ["Tm", 0.3612, 0.0955, 0.8183], ["O", 0.5366, 0.5043, 0.5037], ["O", 0.8683, 0.8726, 0.974], ["O", 0.4928, 0.1626, 0.776], ["Tm", 0.8362, 0.3189, 0.7128], ["O", 0.3644, 0.8387, 0.4753], ["O", 0.8142, 0.9356, 0.6979], ["O", 0.6953, 0.5266, 0.8725], ["O", 0.8657, 0.8783, 0.4799], ["O", 0.4853, 0.6955, 0.6653], ["Tm", 0.8444, 0.372, 0.9028], ["Tm", 0.6426, 0.1408, 0.5431], ["Tm", 0.61, 0.1336, 0.9017], ["O", 0.0968, 0.7858, 0.5616], ["O", 0.7959, 0.4014, 0.4902], ["O", 0.7236, 0.0237, 0.8561], ["Tm", 0.8541, 0.3666, 0.6101], ["Tm", 0.3754, 0.8908, 0.9115], ["O", 0.4829, 0.2319, 0.6897], ["Tm", 0.586, 0.8939, 0.8353], ["O", 0.1941, 0.6151, 0.8261]]}, "structure_after_r2scan": {"lattice_angstrom": [[11.361, 0.0, 0.0], [0.0, 11.361, 0.0], [0.0, 0.0, 31.082]], "sites_fractional": [["Ge", 0.9641, 0.9854, 0.4537], ["Ge", 0.2725, 0.2604, 0.4659], ["Ge", 0.063, 0.5467, 0.4704], ["Ge", 0.2547, 0.7572, 0.4377], ["Ge", 0.4856, 0.9485, 0.4643], ["Ge", 0.7462, 0.2827, 0.4533], ["Ge", 0.4873, 0.4739, 0.4509], ["Ge", 0.7755, 0.7532, 0.4544], ["Ge", 0.1339, 0.3793, 0.4202], ["Ge", 0.3797, 0.1121, 0.421], ["Ge", 0.1115, 0.8864, 0.4064], ["Ge", 0.3829, 0.6181, 0.4053], ["Ge", 0.6244, 0.3796, 0.4027], ["Ge", 0.8682, 0.1396, 0.4126], ["Ge", 0.6285, 0.8649, 0.4123], ["Ge", 0.9005, 0.6189, 0.4162], ["Ge", 0.0046, 0.2552, 0.3683], ["Ge", 0.2531, 0.0062, 0.3666], ["Ge", 0.9995, 0.7476, 0.3639], ["Ge", 0.2473, 0.4938, 0.3654], ["Ge", 0.4945, 0.2415, 0.3665], ["Ge", 0.7485, 0.004, 0.3671], ["Ge", 0.5053, 0.7504, 0.3636], ["Ge", 0.7595, 0.508, 0.3655], ["Ge", 0.125, 0.125, 0.3198], ["Ge", 0.375, 0.375, 0.3198], ["Ge", 0.125, 0.625, 0.3198], ["Ge", 0.375, 0.875, 0.3198], ["Ge", 0.625, 0.125, 0.3198], ["Ge", 0.875, 0.375, 0.3198], ["Ge", 0.625, 0.625, 0.3198], ["Ge", 0.875, 0.875, 0.3198], ["Ge", 0.0, 0.0, 0.2741], ["Ge", 0.25, 0.25, 0.2741], ["Ge", 0.0, 0.5, 0.2741], ["Ge", 0.25, 0.75, 0.2741], ["Ge", 0.5, 0.0, 0.2741], ["Ge", 0.75, 0.25, 0.2741], ["Ge", 0.5, 0.5, 0.2741], ["Ge", 0.75, 0.75, 0.2741], ["Ge", 0.125, 0.375, 0.2284], ["Ge", 0.375, 0.125, 0.2284], ["Ge", 0.125, 0.875, 0.2284], ["Ge", 0.375, 0.625, 0.2284], ["Ge", 0.625, 0.375, 0.2284], ["Ge", 0.875, 0.125, 0.2284], ["Ge", 0.625, 0.875, 0.2284], ["Ge", 0.875, 0.625, 0.2284], ["Ge", 0.0, 0.25, 0.1828], ["Ge", 0.25, 0.0, 0.1828], ["Ge", 0.0, 0.75, 0.1828], ["Ge", 0.25, 0.5, 0.1828], ["Ge", 0.5, 0.25, 0.1828], ["Ge", 0.75, 0.0, 0.1828], ["Ge", 0.5, 0.75, 0.1828], ["Ge", 0.75, 0.5, 0.1828], ["Ge", 0.125, 0.125, 0.1371], ["Ge", 0.375, 0.375, 0.1371], ["Ge", 0.125, 0.625, 0.1371], ["Ge", 0.375, 0.875, 0.1371], ["Ge", 0.625, 0.125, 0.1371], ["Ge", 0.875, 0.375, 0.1371], ["Ge", 0.625, 0.625, 0.1371], ["Ge", 0.875, 0.875, 0.1371], ["Ge", 0.9957, 0.0017, 0.0918], ["Ge", 0.2476, 0.254, 0.0917], ["Ge", 0.0006, 0.4999, 0.089], ["Ge", 0.2468, 0.7512, 0.09], ["Ge", 0.4974, 0.0026, 0.0896], ["Ge", 0.7475, 0.2505, 0.0909], ["Ge", 0.4947, 0.5028, 0.0925], ["Ge", 0.7502, 0.7512, 0.092], ["Ge", 0.1261, 0.3727, 0.0414], ["Ge", 0.3687, 0.1319, 0.0455], ["Ge", 0.1162, 0.8757, 0.0463], ["Ge", 0.3702, 0.6226, 0.0437], ["Ge", 0.6181, 0.3774, 0.0488], ["Ge", 0.8701, 0.1238, 0.0441], ["Ge", 0.6278, 0.8755, 0.0447], ["Ge", 0.8722, 0.628, 0.0453], ["Ge", 0.0129, 0.2256, 0.9984], ["Ge", 0.2218, 0.0215, 0.0047], ["Ge", 0.9835, 0.7627, 0.9986], ["Ge", 0.2727, 0.477, 0.9949], ["Ge", 0.4874, 0.2676, 0.002], ["Ge", 0.7719, 0.9764, 0.9974], ["Ge", 0.5226, 0.7262, 0.0032], ["Ge", 0.7305, 0.511, 0.0045], ["O", 0.0487, 0.7049, 0.6476], ["O", 0.02, 0.9706, 0.6236], ["O", 0.6982, 0.6707, 0.7113], ["O", 0.4418, 0.25, 0.8747], ["O", 0.2524, 0.4644, 0.6555], ["O", 0.2233, 0.9488, 0.5553], ["Tm", 0.0178, 0.8716, 0.6891], ["O", 0.7168, 0.3752, 0.6625], ["O", 0.4214, 0.9021, 0.803], ["O", 0.4556, 0.4797, 0.898], ["O", 0.6261, 0.617, 0.9805], ["Tm", 0.0392, 0.3919, 0.8219], ["O", 0.6512, 0.8024, 0.6099], ["O", 0.9603, 0.2501, 0.8601], ["O", 0.0743, 0.0507, 0.7035], ["O", 0.3951, 0.4096, 0.7173], ["O", 0.4705, 0.4091, 0.7987], ["O", 0.9807, 0.7696, 0.8669], ["O", 0.2502, 0.2472, 0.5224], ["Tm", 0.3103, 0.1098, 0.5753], ["O", 0.0226, 0.4708, 0.6128], ["Tm", 0.5479, 0.3182, 0.7475], ["O", 0.0454, 0.6936, 0.9551], ["O", 0.472, 0.7471, 0.8663], ["O", 0.7219, 0.6886, 0.5028], ["O", 0.1597, 0.5754, 0.737], ["O", 0.9653, 0.5053, 0.8801], ["O", 0.3522, 0.7565, 0.5971], ["O", 0.7882, 0.4375, 0.9616], ["Tm", 0.2824, 0.0101, 0.7085], ["Nb", 0.1128, 0.8922, 0.8602], ["O", 0.7621, 0.7167, 0.7927], ["Tm", 0.2737, 0.7738, 0.5348], ["O", 0.9997, 0.0032, 0.8845], ["Tm", 0.1171, 0.6108, 0.8994], ["Nb", 0.8086, 0.8645, 0.7561], ["O", 0.4931, 0.9984, 0.878], ["Tm", 0.5906, 0.0592, 0.7223], ["O", 0.9402, 0.7604, 0.7409], ["O", 0.1512, 0.8411, 0.805], ["Tm", 0.4416, 0.3845, 0.5497], ["Tm", 0.7166, 0.8422, 0.5482], ["O", 0.0008, 0.2489, 0.5851], ["O", 0.644, 0.186, 0.4768], ["Tm", 0.0626, 0.1697, 0.6456], ["O", 0.4647, 0.9183, 0.7035], ["Tm", 0.5198, 0.7505, 0.7303], ["O", 0.5534, 0.9574, 0.5157], ["Tm", 0.3873, 0.5741, 0.62], ["O", 0.7197, 0.191, 0.7489], ["Tm", 0.4887, 0.879, 0.6365], ["O", 0.8026, 0.551, 0.5919], ["Tm", 0.1369, 0.3743, 0.5697], ["O", 0.4473, 0.3678, 0.6236], ["O", 0.7309, 0.0193, 0.945], ["O", 0.8819, 0.7999, 0.5699], ["Tm", 0.072, 0.6731, 0.781], ["O", 0.7101, 0.4433, 0.7588], ["O", 0.1934, 0.344, 0.8721], ["O", 0.2316, 0.2458, 0.6124], ["O", 0.7158, 0.7675, 0.8837], ["O", 0.2412, 0.0818, 0.7715], ["O", 0.9745, 0.2653, 0.9456], ["Tm", 0.8226, 0.1601, 0.8143], ["O", 0.2024, 0.8508, 0.6911], ["Nb", 0.7972, 0.5761, 0.7483], ["O", 0.6978, 0.3082, 0.5709], ["Tm", 0.5739, 0.6363, 0.9079], ["Tm", 0.1126, 0.205, 0.7465], ["O", 0.0334, 0.0347, 0.4989], ["O", 0.7116, 0.2604, 0.865], ["O", 0.1813, 0.3479, 0.7826], ["Tm", 0.567, 0.3894, 0.854], ["O", 0.7758, 0.018, 0.5652], ["O", 0.4798, 0.7682, 0.9514], ["Tm", 0.7066, 0.5053, 0.5345], ["O", 0.2199, 0.7837, 0.8877], ["O", 0.1783, 0.6676, 0.4783], ["O", 0.2946, 0.9508, 0.9644], ["O", 0.3889, 0.3661, 0.474], ["Tm", 0.0098, 0.9307, 0.555], ["O", 0.5615, 0.2083, 0.9594], ["Tm", 0.0761, 0.5176, 0.6785], ["Tm", 0.8369, 0.9091, 0.9001], ["Tm", 0.6676, 0.6229, 0.6363], ["O", 0.101, 0.1017, 0.9795], ["O", 0.2461, 0.2016, 0.6929], ["O", 0.2269, 0.0162, 0.8694], ["Tm", 0.1985, 0.8485, 0.6222], ["O", 0.3008, 0.4939, 0.5642], ["O", 0.0286, 0.3158, 0.6899], ["Tm", 0.3317, 0.746, 0.8205], ["O", 0.9436, 0.2675, 0.7753], ["Nb", 0.328, 0.3447, 0.9065], ["O", 0.4059, 0.6556, 0.7697], ["O", 0.0365, 0.5153, 0.5244], ["Nb", 0.3388, 0.3227, 0.6691], ["O", 0.5555, 0.5436, 0.5876], ["O", 0.3922, 0.3805, 0.9784], ["O", 0.2297, 0.4978, 0.9405], ["Tm", 0.8009, 0.0119, 0.6342], ["O", 0.8543, 0.1832, 0.6522], ["O", 0.8948, 0.5121, 0.7071], ["Tm", 0.1, 0.1718, 0.9021], ["O", 0.621, 0.0509, 0.6472], ["O", 0.6413, 0.8968, 0.7632], ["O", 0.9256, 0.5527, 0.7953], ["Tm", 0.306, 0.4855, 0.7725], ["Tm", 0.8355, 0.6375, 0.8529], ["O", 0.3293, 0.9953, 0.6327], ["O", 0.4818, 0.1883, 0.5678], ["O", 0.2662, 0.2225, 0.9369], ["Tm", 0.5984, 0.2513, 0.6329], ["Tm", 0.9792, 0.6423, 0.5855], ["O", 0.877, 0.9781, 0.788], ["Tm", 0.3726, 0.0808, 0.8183], ["O", 0.5393, 0.5001, 0.5031], ["O", 0.8767, 0.8675, 0.9749], ["O", 0.4985, 0.1467, 0.7739], ["Tm", 0.8429, 0.3056, 0.7127], ["O", 0.36, 0.8398, 0.4738], ["O", 0.8177, 0.9246, 0.6986], ["O", 0.7037, 0.5159, 0.8748], ["O", 0.8605, 0.876, 0.477], ["O", 0.4948, 0.6901, 0.6647], ["Tm", 0.848, 0.3673, 0.9035], ["Tm", 0.646, 0.1368, 0.5396], ["Tm", 0.6132, 0.125, 0.9016], ["O", 0.1109, 0.763, 0.5631], ["O", 0.7947, 0.3963, 0.4871], ["O", 0.7297, 0.0127, 0.857], ["Tm", 0.8587, 0.3543, 0.6093], ["Tm", 0.375, 0.8843, 0.9115], ["O", 0.4898, 0.2179, 0.6886], ["Tm", 0.5942, 0.879, 0.8367], ["O", 0.1887, 0.5911, 0.8291]]}, "definitions": "The barrier for holes is the channel's valence edge less the insulator's, and that for electrons is the insulator's conduction edge less the channel's. By our own rule, the glass's valence edge passes over one filled level for every 20 anions, which in oxides usually puts it 0.2 to 0.7 eV under the highest, and with nitrogen can put it further. Its conduction edge passes over up to as many empty levels that are spread over fewer than ten atoms.", "run_times": ["r²SCAN and HSE06 on the channel's crystal in our DFT code (8 atoms): 44 s on 16 vCPUs (Intel Xeon).", "melt, quench and vibrations of the glass with PET-MAD, 6 runs (99 atoms): 1,556 to 1,687 s each on 4 vCPUs (AMD EPYC).", "r²SCAN relaxation of the glass in our DFT code, 6 runs (99 atoms): 271 to 730 s each on 16 vCPUs (AMD EPYC, Intel Xeon).", "levels of the glass in our DFT code, once with HSE06 and twice with dielectric-dependent PBE0, 6 runs (99 atoms): 265 to 635 s each on 16 vCPUs (AMD EPYC, Intel Xeon).", "melt and quench of the insulator on the channel with PET-MAD, 10 runs (224 atoms): 965 to 1,758 s each on 16 vCPUs (AMD EPYC).", "r²SCAN relaxation of the stack in our DFT code, 10 runs (224 atoms): 332 to 953 s each on 16 vCPUs (AMD EPYC, Intel Xeon)."]}